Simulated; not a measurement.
{"formula": "Sc6PdAl5", "space_group": "Cmmm", "property": "electric field gradients and quadrupole couplings", "method": {"name": "r²SCAN", "program": "our DFT code", "known_error": "In our tests on 74 crystals, 83 quadrupole couplings of various elements lay typically 10% from the measured ones, and within 25% four times in five, though small ones can be far off."}, "notes": ["The gradients are for atoms at rest. Vzz is the tensor's principal value of largest size. A coupling is the size of eQVzz/h, for the isotope's tabulated quadrupole moment Q (Stone, IAEA, INDC(NDS)-0833, 2021). A site's number counts its element's sites in the structure's order.", "The gradient at Pd is what is left of large parts that cancel. In our repeats of gradients over 0.3 × 10²¹ V/m² that passed our other checks, our DFT code's and VASP's sizes differed by over a quarter at 3 of 36 sites of Pd and 12 of 55 of Pt."], "caution": "Some of these results are doubtful; see the notes after them.", "values": {"sites": {"Sc1": {"Vzz_1e21_V_per_m2": -1.42, "asymmetry": 0.19, "isotope": "45Sc", "quadrupole_coupling_size_MHz": 7.53, "highest_NQR_line_MHz": 1.61}, "Sc2": {"Vzz_1e21_V_per_m2": -1.06, "asymmetry": 0.14, "isotope": "45Sc", "quadrupole_coupling_size_MHz": 5.65, "highest_NQR_line_MHz": 1.21}, "Pd": {"Vzz_1e21_V_per_m2": -1.34, "asymmetry": 0.12, "isotope": "105Pd", "quadrupole_coupling_size_MHz": 21.4, "highest_NQR_line_MHz": 6.41}, "Al1": {"Vzz_1e21_V_per_m2": -0.78, "asymmetry": 0.13, "Vzz_axis": "along c", "isotope": "27Al", "quadrupole_coupling_size_MHz": 2.78, "highest_NQR_line_MHz": 0.831}, "Al2": {"Vzz_1e21_V_per_m2": 0.35, "asymmetry": 0.35, "Vzz_axis": "along c", "isotope": "27Al", "quadrupole_coupling_size_MHz": 1.26, "highest_NQR_line_MHz": 0.369}, "Al3": {"Vzz_1e21_V_per_m2": -0.23, "asymmetry": 0.24, "Vzz_axis": "along c", "isotope": "27Al", "quadrupole_coupling_size_MHz": 0.821, "highest_NQR_line_MHz": 0.243}}}, "structure": {"cell": {"a": 4.747, "b": 14.238, "c": 6.791}, "sites": [["Sc", "4k", 0, 0, 0.2466], ["Sc", "8n", 0, 0.3358, 0.2471], ["Pd", "2b", 0.5, 0, 0], ["Al", "2c", 0.5, 0, 0.5], ["Al", "4i", 0, 0.1673, 0], ["Al", "4j", 0, 0.1693, 0.5]], "relaxed_in": "r²SCAN", "starting_structure": "a calculated one from the Alexandria database"}, "ground_state": {"method": "r²SCAN", "program": "our DFT code", "energy_above_hull_meV_per_atom": 41, "magnetic_order": "none"}, "notes_on_the_results": {"notes": ["By Löwdin's projections, Al1's p orbital along the axis of Vzz holds 0.98 electrons, and the two across it 0.83 each on average; Al2's p orbital along the axis of Vzz holds 0.83 electrons, and the two across it 0.89 each on average; Al3's p orbital along the axis of Vzz holds 0.85 electrons, and the two across it 0.84 each on average. These counts move charge from anions to cations, so they compare only between sites with like neighbours, and to about 0.03 electron. In our tests an imbalance of under 0.2 electron followed the gradient poorly.", "At Sc1, Sc2 and Pd, a coarser mesh of k-points may change the gradient by up to a quarter, or by 0.04 × 10²¹ V/m² where it is small."]}, "run_times": {"this_property": ["Our DFT code, r²SCAN single point with electric field gradients (12 atoms, 900 k-points): 16 s on 16 vCPUs (AMD EPYC).", "Our DFT code, r²SCAN single point with electric field gradients (12 atoms, 384 k-points): 18 s on 4 vCPUs (AMD EPYC).", "Our DFT code, r²SCAN single point (12 atoms, 384 k-points): 33 s on 4 vCPUs (AMD EPYC).", "Together these used 7.7 vCPU-minutes."]}}